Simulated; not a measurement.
{"formula": "Co2CrTi3(PO4)6", "space_group": "R3", "property": "electric field gradients and quadrupole couplings", "method": {"name": "r²SCAN+U (U = 2.3 eV on Co, 1 eV on Cr and 1.4 eV on Ti)", "program": "dft", "known_error": "In our tests on 74 crystals, none a known magnet or with a U, 83 quadrupole couplings lay typically 10% from the measured ones, but small ones can be far off, and in four salts with nearly degenerate d orbitals Fe's Mössbauer splittings were mostly 1.6 to 3 times too large."}, "notes": ["The gradients are for atoms at rest. Vzz is the tensor's principal value of largest size. A coupling is the size of eQVzz/h, for the isotope's tabulated quadrupole moment Q (Stone, IAEA, INDC(NDS)-0833, 2021). A site's number counts its element's sites in the structure's order.", "The remaining notes are on the crystal's structure and ground state.", "In our tests on oxides, the gap in r²SCAN with a U missed measured ones by 0.5 eV on average, and was about as often too wide as too narrow.", "r²SCAN+U can choose the wrong magnetic order, or give one to a crystal that really has none."], "caution": "Some of these results are doubtful; see the notes after them.", "values": {"sites": {"Co1": {"Vzz_1e21_V_per_m2": -7.51, "asymmetry": 0.88, "Vzz_axis": "at 57° to its shortest bond (to O)", "isotope": "59Co", "quadrupole_coupling_size_MHz": 76.2, "highest_NQR_line_MHz": 15.0}, "Co2": {"Vzz_1e21_V_per_m2": 7.47, "asymmetry": 0.98, "isotope": "59Co", "quadrupole_coupling_size_MHz": 75.9, "highest_NQR_line_MHz": 14.6}, "Cr": {"Vzz_1e21_V_per_m2": 0.63, "asymmetry": 0.39, "isotope": "53Cr", "quadrupole_coupling_size_MHz": 2.27, "highest_NQR_line_MHz": 1.17}, "Ti1": {"Vzz_1e21_V_per_m2": -0.5, "asymmetry": 0.47, "isotope": "49Ti", "quadrupole_coupling_size_MHz": 2.98, "highest_NQR_line_MHz": 0.624}, "Ti2": {"Vzz_1e21_V_per_m2": -7.99, "asymmetry": 0.04, "isotope": "49Ti", "quadrupole_coupling_size_MHz": 47.7, "highest_NQR_line_MHz": 10.2}, "Ti3": {"Vzz_1e21_V_per_m2": 0.46, "asymmetry": 0.72, "isotope": "49Ti", "quadrupole_coupling_size_MHz": 2.75, "highest_NQR_line_MHz": 0.558}, "P1": {"Vzz_1e21_V_per_m2": -2.34, "asymmetry": 0.5}, "P2": {"Vzz_1e21_V_per_m2": -2.14, "asymmetry": 0.47}, "O1": {"Vzz_1e21_V_per_m2": 9.57, "asymmetry": 0.04, "isotope": "17O", "quadrupole_coupling_size_MHz": 5.92, "highest_NQR_line_MHz": 1.78}, "O2": {"Vzz_1e21_V_per_m2": 10.8, "asymmetry": 0.17, "isotope": "17O", "quadrupole_coupling_size_MHz": 6.68, "highest_NQR_line_MHz": 1.99}, "O3": {"Vzz_1e21_V_per_m2": 9.34, "asymmetry": 0.02, "isotope": "17O", "quadrupole_coupling_size_MHz": 5.78, "highest_NQR_line_MHz": 1.73}, "O4": {"Vzz_1e21_V_per_m2": 9.9, "asymmetry": 0.5, "isotope": "17O", "quadrupole_coupling_size_MHz": 6.13, "highest_NQR_line_MHz": 1.76}, "O5": {"Vzz_1e21_V_per_m2": 9.61, "asymmetry": 0.66, "isotope": "17O", "quadrupole_coupling_size_MHz": 5.95, "highest_NQR_line_MHz": 1.67}, "O6": {"Vzz_1e21_V_per_m2": 9.75, "asymmetry": 0.05, "isotope": "17O", "quadrupole_coupling_size_MHz": 6.04, "highest_NQR_line_MHz": 1.81}, "O7": {"Vzz_1e21_V_per_m2": 9.57, "asymmetry": 0.7, "isotope": "17O", "quadrupole_coupling_size_MHz": 5.92, "highest_NQR_line_MHz": 1.65}, "O8": {"Vzz_1e21_V_per_m2": 9.79, "asymmetry": 0.79, "isotope": "17O", "quadrupole_coupling_size_MHz": 6.06, "highest_NQR_line_MHz": 1.66}}}, "structure": {"cell": {"a": 8.566, "c": 20.526}, "sites": [["Co", "3a", 0, 0, -0.0006], ["Co", "3a", 0, 0, 0.4983], ["Cr", "3a", 0, 0, 0.6389], ["Ti", "3a", 0, 0, 0.1448], ["Ti", "3a", 0, 0, 0.3572], ["Ti", "3a", 0, 0, 0.8538], ["P", "9b", 0.0038, 0.2938, 0.7473], ["P", "9b", 0.0009, 0.703, 0.2504], ["O", "9b", 0.017, 0.1956, 0.8082], ["O", "9b", 0.004, 0.1975, 0.6862], ["O", "9b", 0.0032, 0.7994, 0.312], ["O", "9b", 0.0231, 0.1912, 0.4247], ["O", "9b", 0.0117, 0.8334, 0.9215], ["O", "9b", 0.1477, 0.6754, 0.8569], ["O", "9b", 0.1698, 0.4869, 0.7431], ["O", "9b", 0.1694, 0.6854, 0.24]], "relaxed_in": "r²SCAN+U (U = 2.3 eV on Co, 1 eV on Cr and 1.4 eV on Ti)", "starting_structure": "a calculated one from the Materials Project"}, "ground_state": {"method": "r²SCAN+U", "program": "dft", "energy_above_hull_meV_per_atom": 11, "magnetic_order": "ferromagnetic", "kind_of_order_is_decided_in_this_method": false}, "notes_on_the_results": {"notes": ["By Löwdin's projections, Co1's d orbitals hold 7.17 electrons, and dxy + dx²−y² − (dxz + dyz)/2 − dz² is −0.21, with z along the axis of Vzz; Co2's d orbitals hold 7.17 electrons, and dxy + dx²−y² − (dxz + dyz)/2 − dz² is +0.27, with z along the axis of Vzz. These counts move charge from anions to cations, so they compare only between sites with like neighbours, and to about 0.03 electron. A positive imbalance makes Vzz more positive, but uneven p orbitals, which aren't counted, often outweigh it.", "The gradients are those of the magnetic state, whose order, uneven filling of the orbitals or slight distortion can give a site a gradient or an asymmetry that the structure's symmetry forbids. Where it makes a site's atoms differ, the largest is given. Vzz runs from −2.14 to −2.06 at P2. An NQR line leaves out the hyperfine field of that order, which would split it.", "Where the asymmetry is near 1, Vzz's sign and axis say little.", "The remaining notes are on the crystal's structure and ground state.", "The lowest calculated mixture of competing phases rests on the fitted energy of Co, with which that metal's compounds are usually off by 0.1 eV for each of its atoms, and seldom by over 0.3. Alloys and other metal-rich compounds of Co are left out in r²SCAN+U, and one of them might lower the mixture.", "The magnetic order is undecided, since the lowest states are too close to rank with confidence.", "The electrons with a U may settle in several states, and this is the lowest that a search found in this cell."]}, "run_times": {"this_property": ["r²SCAN+U single point with electric field gradients (36 atoms, 90 k-points, spin-polarised): 2.8 min on 16 vCPUs (AMD EPYC).", "r²SCAN+U single point (36 atoms, 90 k-points, spin-polarised): 3.4 min on 16 vCPUs (AMD EPYC).", "Together these used 99 vCPU-minutes."]}}